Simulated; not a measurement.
{"formula": "CaYAgAu", "space_group": "F-43m", "property": "orbital make-up of the electronic states", "method": {"name": "r²SCAN, with Löwdin's projections of the states", "program": "our DFT code", "known_error": "In our tests on 61 crystals, our DFT code and VASP agreed within 0.05 eV on a centre and 1 point on a share nine times in ten, but another choice of orbitals often changes a share by 10 to 60% of itself, and typically moves a centre by 0.1 eV, or by 0.3 for an early metal's d and 0.7 for a metal's p."}, "notes": ["Our DFT code projects the states on free atoms' orbitals, made orthogonal by Löwdin's method, and our own script averages over energy, so counts and shares are approximate.", "A shell's centre is the mean energy of the middle 80% of its filled states, over all its element's atoms, and its marks are the means around their 10% and 90% points. Its count includes its share of the bonds, so a formally empty shell has one too.", "Energies are from the Fermi level, and states are counted down to −12 eV, or −17 for Y 4d. A shell may have gaps between its marks, so its centre is a mean and needn't be a level. Weight in a distant band can pull a mark far out, and the centre too.", "Densities of states are of both spins, and are converged to about 5%, except beside narrow peaks and in dips. Those at the Fermi level are averaged over about 0.1 eV, so beside a steep edge they take in its tail.", "The rest of the states lies in shells that aren't named, such as most elements' outer s, or in no orbital, as between the atoms. Most metals' empty p shells aren't projected on, so their neighbours' counts and shares take in part of that weight.", "The empty d shell of Ca is projected on for the shares, and not for the counts.", "The d shells of Ca and Y are wide enough to take in part of the neighbours' states, so their weight in the filled states and at the Fermi level can be too high.", "These states are calculated without spin–orbit coupling, which would split Au 5d."], "structure": {"cell": {"a": 7.207}, "sites": [["Ca", "4a", 0, 0, 0], ["Y", "4b", 0.5, 0.5, 0.5], ["Ag", "4c", 0.25, 0.25, 0.25], ["Au", "4d", 0.75, 0.75, 0.75]], "relaxed_in": "r²SCAN", "starting_structure": "a calculated one from the Alexandria database"}, "values": {"filled_shells": {"Y 4d": {"electrons_per_atom": 2.3, "centre_eV": -2.02, "lower_mark_eV": -5.3, "upper_mark_eV": -0.2}, "Ag 4d": {"electrons_per_atom": 9.8, "centre_eV": -5.21, "lower_mark_eV": -5.6, "upper_mark_eV": -4.5}, "Au 5d": {"electrons_per_atom": 9.7, "centre_eV": -4.82, "lower_mark_eV": -5.4, "upper_mark_eV": -4.3}}, "states_at_the_fermi_level_per_eV_per_atom": 0.68, "mean_states_per_eV_per_atom_in_ranges_from_the_fermi_level": {"−1.5 to 0 eV": 0.46, "−0.3 to 0 eV": 0.66, "0 to 0.3 eV": 0.62, "0 to 1.5 eV": 0.64}, "shares_at_the_fermi_level_percent": {"Y 4d": 40, "Ca 3d": 17, "Au 5d": 3, "Ag 4d": 2, "the rest": 38}, "states_at_the_fermi_level_per_eV_per_atom_of_its_element": {"Ca 3d": 0.46, "Y 4d": 1.07, "Ag 4d": 0.057, "Au 5d": 0.082}}, "ground_state": {"method": "r²SCAN", "program": "our DFT code", "energy_above_hull_meV_per_atom": 50, "magnetic_order": "none"}, "notes_on_the_results": {"notes": ["Within 1.5 eV of the Fermi level the density of states, per eV and atom and averaged over about 0.1 eV, is highest (1.68) at the upper end of that range. Within 1.5 eV of the Fermi level it is lowest (0.18) at −1.45 eV."]}, "run_times": {"this_property": ["Our DFT code, r²SCAN single point with density of states, 2 runs (4 atoms, 9×9×9 k-mesh, 16×16×16 k-mesh for the density of states): 17 to 19 s each on 4 vCPUs (AMD EPYC).", "Of these, the runs added for the analysis of the shells (methods run: r²SCAN) used 76 vCPU-seconds.", "Of these, the runs added for the analysis of the Fermi level (methods run: r²SCAN) used 68 vCPU-seconds.", "A calculation may also rest on runs that weren't added for it."]}}